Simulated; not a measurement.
{"formula": "LaTa7O19", "space_group": "P-6c2", "property": "surface energy and band edges", "of": {"face": "(1 0 -1 3)", "terminations": ["TaO (out of TaO3), with O (out of Ta2O2) at 0.24 Å, O (out of 3 O) at 0.43 Å, 2 O (out of 6 O) at 0.66 Å, LaO (out of LaTaO) at 0.92 Å, Ta at 1.16 Å, TaO3 at 1.43 Å, TaO2 (out of TaO3) at 2.09 Å and Ta2O2 at 2.33 Å beneath it as cut", "O (out of TaO3), with TaO at 0.38 Å, Ta (out of LaTaO) at 1.25 Å, 4 O (out of 6 O) at 1.42 Å, 2 O (out of 3 O) at 1.71 Å, Ta2O (out of Ta2O2) at 1.93 Å, 2 O (out of TaO3) at 2.15 Å and TaO at 2.49 Å beneath it as cut"]}, "method": {"name": "r²SCAN on a slab", "program": "dft"}, "notes": ["The cut isn't flat, but goes round some atoms.", "The cut breaks 14.3 Ta–O (1.91 to 2.47 Å) and 1.9 La–O (2.47 to 2.66 Å) bonds per nm², for the two new faces together.", "The slab's two sides differ, so its energy and stress are their means, and any pair of numbers is in the order of the terminations.", "The slab is bare and stoichiometric. A learned potential (PET-OMat) chose its cut.", "The values leave out spin–orbit coupling.", "The remaining notes are on the crystal's structure and ground state.", "In a wide-gap oxide of Ti, V, Nb, Ta, Mo or W, the gap in r²SCAN is typically 0 to 15% below the measured edge of absorption, by our tests.", "With spin–orbit coupling a gap in r²SCAN is usually too narrow, so it needn't be nearer the real one than the gap without."], "caution": "Some of these results are doubtful; see the notes after them.", "values": {"mean_surface_energy_J_per_m2": null, "ionisation_energy_eV": null, "electron_affinity_eV": null}, "structure": {"cell": {"a": 6.243, "c": 20.029}, "sites": [["La", "2a", 0, 0, 0], ["Ta", "2c", "1/3", "2/3", 0], ["Ta", "12l", 0.0265, 0.3351, 0.1563], ["O", "4g", 0, 0, 0.1327], ["O", "4h", "1/3", "2/3", 0.1681], ["O", "6k", 0.0425, 0.2905, 0.25], ["O", "12l", 0.0977, 0.3888, 0.0575], ["O", "12l", 0.4206, 0.0877, 0.6538]], "relaxed_in": "r²SCAN", "starting_structure": "a calculated one from the Materials Project", "slab": {"atoms": 270, "thickness_A": 21.0, "surface_cell": {"a": 6.24, "b": 25.96, "gamma": 83.1}}}, "ground_state": {"method": "r²SCAN", "program": "dft", "energy_above_hull_meV_per_atom": 0, "magnetic_order": "none"}, "notes_on_the_results": {"notes": ["As cut, the slab has an electric field inside, from a polar cut or from charge that passes between its sides, and it wasn't relaxed. Another termination of this face needn't have one. Such a field tilts a slab's levels, and makes its energy depend on its thickness. So its figures are unreliable, and none is given as a value.", "The remaining notes are on the crystal's structure and ground state.", "The ground state's band edges weren't searched for again with spin–orbit coupling, so its gap with that may be too wide."], "on_the_method": {"known_error": "None applies, since it gives no value."}}, "run_times": {"this_property": ["The learned potential PET-OMat, first guess at the structure, which DFT may not use (54 atoms): 13 s on 4 vCPUs (AMD EPYC).", "The learned potential PET-OMat, screening and relaxations of candidate slabs, 10 runs: from 9 s (at most 128 atoms) to 6.4 min (at most 200 atoms, 1 face) on 16 vCPUs, summing to 38 min.", "r²SCAN single point, 16 runs: from 32 s (108 atoms, 4 k-points, cell with vacuum) to 11 min (162 atoms, 27 k-points, cell with vacuum) on 16 vCPUs (AMD EPYC), summing to 70 min.", "r²SCAN single point, 5 runs (54 atoms): from 68 s (20 k-points) to 84 s (28 k-points) on 4 vCPUs (AMD EPYC), summing to 6.3 min.", "r²SCAN single point, 3 runs (270 atoms, cell with vacuum): from 11 min (18 k-points) to 35 min (27 k-points) on 32 vCPUs, summing to 58 min.", "r²SCAN relaxation in a fixed cell, 2 runs (6 k-points, cell with vacuum): 88 s (108 atoms, 8 steps) and 7.1 min (216 atoms, 9 steps) on 16 vCPUs (AMD EPYC).", "r²SCAN single point with band energies (216 atoms, 8 k-points, bands at 17 k-points, cell with vacuum): 9.5 min on 16 vCPUs (AMD EPYC).", "r²SCAN single point with band energies, 2 runs (54 atoms, bands at 1 k-point): 26 s (9 k-points) and 28 s (16 k-points) on 4 vCPUs (AMD EPYC).", "HSE06 single point with band energies (54 atoms, 9 k-points, bands at 1 k-point): 59 s on 16 vCPUs (AMD EPYC).", "HSE06 single point (108 atoms, 4 k-points, cell with vacuum): 42 min on 32 vCPUs (AMD EPYC).", "Together these used 88 vCPU-hours.", "These runs were for 6 cuts of its faces together."]}}